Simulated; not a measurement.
{"formula": "BiFeO3", "space_group": "R3c", "property": "magnetic ground state among collinear orders", "method": {"name": "r²SCAN+U (U = 2.5 eV on Fe)", "program": "dft", "known_error": "On oxides and halides with a U in our tests, it told rightly whether a magnet has a net moment or is an antiferromagnet in 158 of 184, missed measured ordered moments by 0.3 μB on average, and gave an order to 10 of 11 that really have none."}, "notes": ["The moments are spins alone, and a site's is that within a sphere whose radius is about 0.4 of its atom's shortest bond.", "The values with spin–orbit coupling rest on a further run, with no atom moved and the spins started along c. All the others leave it out.", "In our tests on oxides, the gap in r²SCAN with a U missed measured ones by 0.5 eV on average, and was about as often too wide as too narrow."], "caution": "Some of these results are doubtful; see the notes after them.", "structure": {"cell": {"a": 5.586, "c": 13.906}, "sites": [["Bi", "6a", 0, 0, 0], ["Fe", "6a", 0, 0, 0.2207], ["O", "18b", 0.1094, 0.352, 0.2854]], "relaxed_in": "r²SCAN+U (U = 2.5 eV on Fe)", "starting_structure": "a measured one from the Crystallography Open Database"}, "values": {"magnetic_order": "antiferromagnetic", "kind_of_order_is_decided_in_this_method": true, "net_moment_μB_per_formula_unit": 0.0, "site_moments_μB": {"Fe": [3.89, -3.89], "O": [0.05, -0.05]}, "with_spin_orbit": {"sizes_of_spin_moments_μB": {"Fe": 3.89}}, "without_it_on_the_same_k_points": {"sizes_of_spin_moments_μB": {"Fe": 3.89}}, "list_of_orders": [{"order": "the ground state's order (spins opposed in all of the Fe–Fe pairs at 3.99 Å and none at 5.60 Å)", "energy_meV_per_magnetic_atom": -200}, {"order": "spins opposed in 2/3 of the Fe–Fe pairs at 3.99 Å and 2/3 at 5.60 Å", "energy_meV_per_magnetic_atom": -142}, {"order": "spins opposed in half of the Fe–Fe pairs at 3.99 Å and 2/3 at 5.60 Å", "energy_meV_per_magnetic_atom": -110}, {"order": "spins opposed in half of the Fe–Fe pairs at 3.99 Å and none at 5.60 Å", "energy_meV_per_magnetic_atom": -107}, {"order": "parallel spins", "energy_meV_per_magnetic_atom": 0}]}, "measured": ["The measured magnetic order is antiferromagnetic, in a G-type pattern (quoted by Wrzesińska et al., Scientific Reports, 2021).", "The measured ordered moment of its Fe atoms is 3.9 ± 0.2 μB, including the spin that spreads onto neighbouring oxygen, at 5 K, by inelastic neutron scattering, on a single crystal (Xu et al., arXiv:1207.5078, 2012).", "A real order can be non-collinear, or repeat over a longer distance than any of the few arrangements that are calculated.", "An ordered moment that is measured by neutrons includes the orbital part, and in an antiferromagnet is lowered by zero-point fluctuations of the spins, while a calculated one is the spin within a sphere.", "Measured on BiFeO3 (perovskite): saturation moment per atom 0.01 μB (in a saturating field, 5 K, weak ferromagnetism of canted antiferromagnet, epitaxial film, SQUID magnetometry)."], "ground_state": {"method": "r²SCAN+U", "program": "dft", "energy_above_hull_meV_per_atom": 4}, "notes_on_the_results": {"notes": ["By their coarse meshes of k-points, the list's energies can be several meV off.", "Spins are opposed in all of the Fe–Fe pairs at 3.97 Å and in none at 5.59 Å. The spins form alternating (001) layers, 2.3 Å apart. The pairs that O bridges at over 140° are Fe–O–Fe at 3.97 Å (154°), all opposed.", "This is the lowest state found from seven collinear starts. The list's distances and energies, per Fe, are from rougher runs with fewer k-points, on the structure relaxed from parallel spins. With the two compared states relaxed and with the full k-points, this state lies 210 meV per Fe below parallel spins. The list leaves out further states, from −75 up."]}}